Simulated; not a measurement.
{"title": "the first reaction of I• near the Si–Si back bond of (*Si)SiI₃, on Si(111), with one H on each top Si atom (after 2 HI)", "sort": "an etchant's first reaction at a bond", "process": "chemical etching, by neutral molecules or atoms in a vacuum, with no ions, light or solvent", "equation": "the surface + I(g) → I (on its neighbour Si45), with the surface's Si30–Si45 parted", "notation": "A star marks an atom that is bound to the rest of the solid, a dot a dangling bond, and (g) one molecule or atom in the gas.", "surface": "Si(111), with one H on each top Si atom. On the reacting Si atom, I took the place of H. The surface had already been through (*Si)₃SiI + HI(g) → (*Si)₂SiI₂ + *SiH. Then came (*Si)₂SiI₂ + HI(g) → (*Si)SiI₃ + *SiH. Each earlier step gave the lowest such product that a search found, whatever its barrier.", "molecules": ["I, iodine atom"], "method": {"slab": "The slab was cut from the bulk crystal, with 3 bilayers and an H-capped back. The lowest bilayer and its H are held. For this record DFT relaxed all but the 27 held atoms of the slab's 76 (Si₅₄H₁₉I₃), in a periodic cell of 11.53 by 11.53 Å at 120° (1.15 nm²) that is 27.5 Å high.", "dft": "Plane-wave PAW DFT, with a cutoff of 510 eV (around which the plane waves fade out), a 2×2 mesh of k-points shifted from Γ by 0.5 and 0.5 of a step, Gaussian smearing of 0.01 eV and a dipole correction. Each gas is one molecule in a box, at the same cutoff. Structures were converged on r²SCAN+rVV10's own forces, to 0.03 eV/Å unless a doubt says otherwise, by our optimiser, in which a learned potential only chooses the next point. Each energy is then a single point with a search for lower electronic states, magnetic ones included. The values in HSE06-D3(BJ), rev-vdW-DF2 and RPBE are such single points on r²SCAN+rVV10's structures, and not those methods' own minima or saddles. RPBE has no dispersion term, so can put a state that dispersion binds, as it does a large adsorbed molecule, far too high.", "search": "Paths were searched with the potential PET-MAD (PET-MAD-S 1.6, learned from r²SCAN without spin), with D3(BJ) added. From 2 choices of reacting atoms it relaxed 104 poses with the bonds half made, tried to climb from 14 of them to saddles, and drove the bonds from 10 other starts, and found 8 paths, repeats included. The choices were of these sorts: at the reacting atom; at its neighbour. 4 of the lowest paths were then tried in DFT. The record gives one that runs downhill from the gas if there is one, and otherwise the lowest, preferring those without side reactions. Each saddle has a negative curvature in DFT, and was followed down on both sides. A lower path, or another reaction altogether, may exist. Any barrier between the gas and the path's start wasn't searched for in DFT. Beside those counts, a second search from 29 new starts, with another learned potential, offered DFT two further paths. The path that is given came from it. Paths that begin after some other reaction were refused. DFT also relaxed an adsorbed form that an earlier search had met on this surface, for this step or another. That gave the adsorbed complex, in which the gas lies 6.5 Å from the nearest of the surface's reacting atoms.", "clusters": "A value “on a cluster” is the slab's in HSE06-D3(BJ), plus the named method's less HSE06-D3(BJ)'s on H24ISi14, which is cut from each structure around the reacting atoms, with H on its 21 cut bonds. A gas is its own cluster. Those runs are the DFT code's, all-electron and scalar-relativistic, with the functionals in x2c-TZVPPall with added diffuse functions, and with no counterpoise correction. Whatever the cluster leaves out, such as most of a molecule's binding by dispersion, stays the hybrid's. As a test of the cut, the change from r²SCAN+rVV10 to HSE06-D3(BJ) in the reaction energy differs by 0.11 eV between cluster and slab, or 9% of that value.", "zero_point_terms": "They are harmonic, from the vibrations of 9 atoms at and around the reacting bonds, with all the others held.", "warnings": "The optimiser's points go through the program's interface for dynamics, which can warn of a trajectory's energy whenever the search jumps to an unrelated structure. A real change of electronic state at a given structure shows against its single point, and is then listed as a doubt."}, "known_errors": ["For five abstractions of H from silanes and germane by H or Br atoms in the gas, whose measured activation energies are 0.03 to 0.22 eV, r²SCAN+rVV10 and HSE06-D3(BJ) gave no barrier, and CCSD(T) on r²SCAN+rVV10's paths was 67% too low, so all missed our mark. The highest step of one atom's removal didn't predict the measured activation energies of eight whole etches of Si and SiO₂, and missed our mark. Three of those, all by halogens or their atoms, had a stage for which no path to a stable product was found, and the other five were off by 0.8 eV on average (about 80%).", "In a random 44 steps with a whole barrier, a harder search from another seed moved that by a mean 0.04 eV (3%), and lowered no highest saddle by over 0.05 eV, but in two it found only a barrier 0.3 or 0.5 eV (5 or 48%) higher. Of eight with a partial or stray path, it lowered one by 1.05 eV (75% of those barriers' mean). Of 11 with no barrier, it gave a saddle in one. ", "Energies are electronic ones, extrapolated to no smearing, with no zero-point, thermal or entropy terms and no spin–orbit coupling. They hold for this slab and coverage, and the slab's size wasn't varied for this case.", "A surface that earlier steps prepared may not be in its lowest form. ", "Only this bond was searched, so the etchant may react more easily at another. "], "doubts": ["Semilocal DFT spreads an unpaired electron too widely, which usually lowers a radical's barriers, and can remove them.", "Spin–orbit coupling is left out. It lowers a free halogen atom more than a bound one, so energies from the gas are too low, slightly for Cl and most for I.", "Some of these results are doubtful; see the notes after them."], "reacting_bonds": {"mechanism_searched": "A search for the cleavage of just this bond found no path from the whole etchant and surface. So this one asked only for the radical's binding to either of its atoms, and the equation tells what followed. A further try then did find a path for that cleavage, which has a record of its own.", "how_the_search_began": "at its neighbour", "bonds_to_form": ["Si45–I77"]}, "outcome": "One saddle was found on the path. The etchant first binds elsewhere (Si53–I77), so the path starts from there. In the adsorbed complex I77 is partly bonded to H70, at 2.07 Å. That counts as adsorption, since Si53–H70 only stretches from 1.49 to 1.60 Å.", "values": [{"quantity": "barrier, on a path where the etchant first binds elsewhere", "definition": "The energy of the saddle less that of the adsorbed complex. The path itself starts 0.26 eV above the latter, and no barrier between those two was calculated.", "eV": {"r²SCAN+rVV10": 0.4, "HSE06-D3(BJ)": 0.53, "rev-vdW-DF2": 0.22, "RPBE": 0.41, "ωB97M-V on a cluster": null}, "agreement": "The slab's 3 methods with dispersion span 0.31 eV, or 78% of r²SCAN+rVV10's value.", "zero_point_term_to_add_eV": {"r²SCAN+rVV10": 0.05}}, {"quantity": "saddle's energy from the gas, on a path where the etchant first binds elsewhere", "definition": "The energy of the saddle less that of the reactants apart. It's negative where the saddle lies below the gas's level.", "eV": {"r²SCAN+rVV10": -0.21, "HSE06-D3(BJ)": -0.15, "rev-vdW-DF2": -0.47, "RPBE": 0.23, "ωB97M-V on a cluster": null}, "agreement": "The slab's 3 methods with dispersion agree on the sign, and span 0.32 eV, or 152% of r²SCAN+rVV10's value. RPBE, without dispersion, has the opposite sign to r²SCAN+rVV10.", "zero_point_term_to_add_eV": {"r²SCAN+rVV10": -0.01}}, {"quantity": "reverse barrier, on a path where the etchant first binds elsewhere", "definition": "The energy of the saddle less that of the path's end.", "eV": {"r²SCAN+rVV10": 1.07, "HSE06-D3(BJ)": 1.03, "rev-vdW-DF2": 0.74, "RPBE": 1.42, "ωB97M-V on a cluster": null}, "agreement": "The slab's 3 methods with dispersion span 0.33 eV, or 31% of r²SCAN+rVV10's value.", "zero_point_term_to_add_eV": {"r²SCAN+rVV10": -0.02}}, {"quantity": "adsorption energy", "definition": "The energy of the adsorbed complex less that of the reactants apart. It's negative where the gas binds, before it reacts. Only places near the reacting sites were searched.", "eV": {"r²SCAN+rVV10": -0.61, "HSE06-D3(BJ)": -0.68, "rev-vdW-DF2": -0.69, "RPBE": -0.18, "ωB97M-V on a cluster": -0.4}, "agreement": "The slab's 3 methods with dispersion agree on the sign, and span 0.08 eV, or 13% of r²SCAN+rVV10's value. RPBE, without dispersion, has the same sign as r²SCAN+rVV10.", "zero_point_term_to_add_eV": {"r²SCAN+rVV10": -0.05}}, {"quantity": "reaction energy", "definition": "The energy of the path's end less that of the reactants apart. It's negative where the step releases energy. The product is the minimum in which this path ends, and may not be the lowest.", "eV": {"r²SCAN+rVV10": -1.28, "HSE06-D3(BJ)": -1.18, "rev-vdW-DF2": -1.21, "RPBE": -1.19, "ωB97M-V on a cluster": -1.03}, "agreement": "The slab's 3 methods with dispersion agree on the sign, and span 0.10 eV, or 8% of r²SCAN+rVV10's value. RPBE, without dispersion, has the same sign as r²SCAN+rVV10.", "zero_point_term_to_add_eV": {"r²SCAN+rVV10": 0.02}}], "notes": ["HSE06-D3(BJ)'s values, and those on a cluster that build on them, are less sure, since the program warned of the saddle (dispersion reference change).", "D3's coefficients for Si switch near these structures, by a step of about 0.05 eV for each such atom, so HSE06-D3(BJ)'s values, and any that build on them, are less sure.", "In HSE06-D3(BJ) the atoms' moments differ much from r²SCAN+rVV10's in the saddle.", "ωB97M-V on a cluster gave no energy for the saddle. A closed shell or a doublet on the cluster can't stand for the slab's spin."], "states": {"about": "All of these are r²SCAN+rVV10's, unless a key names another method. An atom's number is its place in the cell, and a bonded neighbour is any atom within about 1.3 times the sum of the covalent radii, which at a saddle can be a mere contact. Energies count from the surface before the step, with any arriving gas far away. An imaginary wavenumber is from DFT's curvature along a direction that the optimiser's model gave, so its size is a lower limit. Stiff vibrations are the harmonic ones above 1300 cm⁻¹, of the atoms around the reacting bonds alone. Bader's charges are left out where their basins were doubtful, and on a slab with covalent bonds between like atoms, where their signs can mislead. Löwdin's are on another scale, and are too positive by the electrons that their orbitals miss, as their mean shows. Atoms' moments are Hirshfeld's. A slab's gap and edges are those of the whole thin slab at its k-points, surface states and underside included, so they aren't the material's own. Those points omit Γ, so they can overstate even the slab's gap, and serve only to compare states. The dipole is the whole cell's, and is positive where its positive end is on top.", "in_order": [{"state": "the surface before the step", "is": "a minimum", "stiff_vibrations_per_cm": [2123, 2186, 2188], "bonded_neighbours_Å": {"Si45": "Si54 2.35, Si48 2.35, Si46 2.48, Si30 2.54"}, "loewdin_charges_e": {"Si45": 0.03, "mean of all atoms": 0.04}, "gap_eV": {"r²SCAN+rVV10": 1.38, "HSE06-D3(BJ)": 1.82}, "band_edges_from_the_vacuum_eV": {"r²SCAN+rVV10": {"highest_filled": -5.38, "lowest_empty": -4.0}, "HSE06-D3(BJ)": {"highest_filled": -5.64, "lowest_empty": -3.82}}, "dipole_e_Å": -0.2}, {"state": "the arriving gas", "is": "an atom of I", "bonded_neighbours_Å": {"I77": "none"}, "loewdin_charges_e": {"I77": 0.01, "mean of all atoms": 0.01}, "moments_muB": {"molecule": 1.0, "I77": 1.0}}, {"state": "the adsorbed complex", "is": "a minimum off the path, the lowest that was found with the gas whole, which may lie at another site", "energy_eV": -0.61, "lengths_Å": {"I77–H70": 2.07, "I77–Si53": 3.63}, "stiff_vibrations_per_cm": [1332, 2191, 2192], "bonded_neighbours_Å": {"Si53": "H70 1.60, Si40 2.33, Si44 2.34, Si41 2.34", "H70": "Si53 1.60, I77 2.07", "I77": "H70 2.07"}, "loewdin_charges_e": {"Si53": 0.17, "H70": -0.04, "I77": -0.16, "mean of all atoms": 0.04}, "moments_muB": {"cell": 1.0, "I77": 0.58, "Si53": 0.17}, "gap_eV": {"r²SCAN+rVV10": 0.28, "HSE06-D3(BJ)": 0.71}, "dipole_e_Å": -0.42, "other_bonds_since_the_reactants": "H70–I77 formed"}, {"state": "the path's start", "is": "a minimum", "energy_eV": -0.36, "lengths_Å": {"Si45–I77": 4.11}, "other_bonds_since_the_reactants": "Si53–I77 formed"}, {"state": "the saddle", "is": "a saddle", "energy_eV": -0.21, "lengths_Å": {"Si45–I77": 3.54}, "imaginary_wavenumber_per_cm": 29, "stiff_vibrations_per_cm": [2133, 2221, 2225], "bonded_neighbours_Å": {"Si45": "Si48 2.34, Si54 2.35, Si46 2.58, Si30 2.68", "I77": "none"}, "loewdin_charges_e": {"Si45": 0.07, "I77": -0.29, "mean of all atoms": 0.04}, "gap_eV": {"r²SCAN+rVV10": 0.0, "HSE06-D3(BJ)": 0.06}, "dipole_e_Å": -0.56}, {"state": "the path's end", "is": "a minimum", "energy_eV": -1.28, "lengths_Å": {"Si45–I77": 2.51}, "stiff_vibrations_per_cm": [2145, 2146, 2178], "bonded_neighbours_Å": {"Si45": "Si46 2.40, Si48 2.40, Si54 2.40, I77 2.51", "I77": "Si45 2.51"}, "loewdin_charges_e": {"Si45": 0.16, "I77": -0.06, "mean of all atoms": 0.04}, "moments_muB": {"cell": 1.0, "Si30": 0.56}, "gap_eV": {"r²SCAN+rVV10": 0.97, "HSE06-D3(BJ)": 1.38}, "dipole_e_Å": -0.23, "other_bonds_since_the_reactants": "Si30–Si45 parted"}]}, "structures": {"about": "Positions in Å of the reacting groups and the atoms that hold them, with the vacuum along +z. The minima and saddles are r²SCAN+rVV10's. The slab is periodic in its plane, so two bonded atoms may be printed a cell apart.", "the path's start": "Si30 3.84 2.30 11.68; Si45 3.84 2.10 14.25; Si46 3.84 3.31 16.54; Si48 5.88 0.96 14.55; Si53 3.84 -2.04 14.78; Si54 1.81 0.96 14.55; I77 3.85 -0.88 17.09", "the saddle": "Si30 3.85 2.29 11.73; Si45 3.85 2.05 14.40; Si46 3.84 3.20 16.70; Si48 5.92 0.96 14.63; Si53 3.82 -2.30 14.57; Si54 1.79 0.95 14.62; I77 3.91 -0.28 17.07", "the path's end": "Si30 3.84 2.23 11.34; Si45 3.85 1.58 15.84; Si46 3.85 3.23 17.57; Si48 5.95 0.97 14.87; Si53 3.84 -2.32 14.49; Si54 1.74 0.97 14.87; I77 3.85 -0.24 17.58"}, "notes_on_the_results": {"doubts": ["By the path's end, Si30–Si45 parted too. The search didn't ask for that, and the energies include it.", "In the saddle the total moment doesn't fit the number of electrons, since levels are partly filled over the k-points. That is no true spin state of one reacting site.", "The program warned of the electronic state or energy of the path's end (changed spin)."]}, "run_times": ["r²SCAN+rVV10 relaxation, with the learned potential PET-MAD choosing the steps, 19 runs (72 to 77 atoms): 32 to 1,238 s each on 16 vCPUs (AMD EPYC, AMD EPYC 9755, Intel Xeon).", "r²SCAN+rVV10 single point, with a search for lower electronic states, 25 runs (72 to 77 atoms): 47 to 404 s each on 16 vCPUs (AMD EPYC, AMD EPYC 9755, Intel Xeon).", "search for the lowest product with the learned potential PET-MAD and D3(BJ), 3 runs (74 to 77 atoms): 62 to 158 s each on 16 vCPUs (AMD EPYC, Intel Xeon).", "r²SCAN+rVV10 relaxation of a molecule in the DFT code, with the learned potential PET-MAD choosing the steps, 5 runs (1 to 5 atoms): 13 to 69 s each on 8 vCPUs (AMD EPYC, Intel Xeon).", "r²SCAN+rVV10 single point of a molecule in the DFT code, with a search for lower electronic states, 5 runs (1 to 5 atoms): 13 to 89 s each on 8 vCPUs (AMD EPYC, Intel Xeon).", "relaxations with the learned potential PET-MAD and D3(BJ) (76 atoms): 181 s on 8 vCPUs (AMD EPYC).", "search for the step's paths with the learned potential PET-MAD and D3(BJ), 2 runs (77 atoms): 1,780 to 2,571 s each on 16 vCPUs (AMD EPYC).", "starts for a second search with the learned potential PET-MAD and D3(BJ), 2 runs (77 atoms): 120 to 290 s each on 8 vCPUs (AMD EPYC).", "searches for saddles and their ends with a learned potential, and not DFT, 2 runs (77 atoms): 36 to 44 s each on one shared H100.", "single points on a second search's paths with the learned potential PET-MAD and D3(BJ), 2 runs (77 atoms): 37 to 60 s each on 4 vCPUs (AMD EPYC, Intel Xeon).", "r²SCAN+rVV10 search for saddles and their ends in the DFT code, with the learned potential PET-MAD choosing the steps, 2 runs (77 atoms): 793 to 2,596 s each on 16 vCPUs (AMD EPYC, Intel Xeon).", "first guesses at the step's saddles with the learned potential PET-MAD and D3(BJ) (77 atoms): 88 s on 16 vCPUs (Intel Xeon).", "relaxations with a learned potential, and not DFT (72 atoms): 3 s on one shared H100.", "checks of the proposed structures with the learned potential PET-MAD and D3(BJ) (77 atoms): 37 s on 8 vCPUs (AMD EPYC).", "rev-vdW-DF2 single point of a molecule in the DFT code, with a search for lower electronic states, 2 runs (1 to 5 atoms): 20 to 57 s each on 8 vCPUs (AMD EPYC).", "RPBE single point of a molecule in the DFT code, with a search for lower electronic states, 2 runs (1 to 5 atoms): 13 to 26 s each on 8 vCPUs (AMD EPYC).", "HSE06-D3(BJ) single point of a molecule in the DFT code, with a search for lower electronic states, 2 runs (1 to 5 atoms): 31 to 38 s each on 8 vCPUs (AMD EPYC).", "rev-vdW-DF2 single point, with a search for lower electronic states, 3 runs (72 to 77 atoms): 65 to 108 s each on 16 vCPUs (AMD EPYC 9755, Intel Xeon).", "RPBE single point, with a search for lower electronic states, 3 runs (72 to 77 atoms): 59 to 84 s each on 16 vCPUs (AMD EPYC 9755, Intel Xeon).", "HSE06-D3(BJ) single point, with a search for lower electronic states, 3 runs (72 to 77 atoms): 15 to 17 s each on one H100.", "r²SCAN+rVV10 force constants by finite differences in the DFT code, 10 runs (72 to 77 atoms): 795 to 2,508 s each on 16 vCPUs (AMD EPYC 9755, Intel Xeon 6975P-C).", "r²SCAN+rVV10 force constants by finite differences in the DFT code, 2 runs (1 to 5 atoms): 93 to 100 s each on 8 vCPUs (AMD EPYC).", "rev-vdW-DF2 single points on 3 structures in the DFT code, with a search for lower electronic states (77 atoms): 330 s on 16 vCPUs (AMD EPYC 9755).", "RPBE single points on 3 structures in the DFT code, with a search for lower electronic states (77 atoms): 257 s on 16 vCPUs (AMD EPYC 9755).", "HSE06-D3(BJ) single points on 3 structures in the DFT code, with a search for lower electronic states (77 atoms): 67 s on one H100.", "single points of a molecule or a capped cluster in HSE06-D3(BJ), ωB97M-V, r²SCAN+rVV10, in a triple-zeta basis, in the DFT code, 10 runs (1 to 39 atoms): 7 to 617 s each on 8 vCPUs (AMD EPYC, AMD EPYC 9755, Intel Xeon).", "search for open lines to the bond with the learned potential PET-MAD and D3(BJ) (77 atoms): 216 s on 16 vCPUs (Intel Xeon).", "r²SCAN+rVV10 search for a direct attack in the DFT code, with the learned potential PET-MAD choosing the steps, 4 runs (77 atoms): 1,157 to 4,102 s each on 16 vCPUs (Intel Xeon).", "rev-vdW-DF2 single points on 4 structures in the DFT code, with a search for lower electronic states (77 atoms): 485 s on 16 vCPUs (AMD EPYC 9755).", "RPBE single points on 4 structures in the DFT code, with a search for lower electronic states (77 atoms): 356 s on 16 vCPUs (Intel Xeon 6975P-C).", "HSE06-D3(BJ) single points on 4 structures in the DFT code, with a search for lower electronic states (77 atoms): 59 s on one H100."]}